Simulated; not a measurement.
{"material": "amorphous Si₆₀P₂₄B₁₆ oxide", "family": "silicate glasses and oxynitrides", "design": {"base": "Si", "second": "P", "second_percent": 24, "third": "B", "third_percent": 16, "fourth": null, "fourth_percent": 0, "nitrogen": 0}, "nominal_atomic_percent": {"B": 5.26, "O": 67.11, "P": 7.89, "Si": 19.74}, "method": "The learned potential PET-MAD-S 1.6 cooled 6 melts of about 101 atoms (starting temperature 4300 to 4500 K) at 120 K/ps, with its pressure corrected to DFT's, to 45% of their starting temperature, and then to 300 K in a few ps. r²SCAN+rVV10 then relaxed each glass's atoms and volume at 0 K. Springs kept the hot anions from pairing. So fast a quench leaves more disorder than a real glass has, and the composition may really crystallise or unmix. VASP then calculated the cells in r²SCAN+rVV10 at one k-point, without spin. A cell counts as relaxed if no force is over 0.15 eV/Å. A learned potential proposes how the ions follow a strain or a field, and directions in which it slides are pinned. That can leave one cell's modulus a fifth too high. The moduli are Voigt's averages, an upper bound. Neighbours are counted within 1.32 times the cation's usual distance to its three nearest anions, and their means are over the cations. The mean bond length averages each kind of bond's median. The formation energy is from the elements' crystals and molecules, whose runs had their own cutoff and k-meshes, with no correction. The electrons' responses are plain r²SCAN's. The spectrum is of independent electrons on a finer mesh, with the empty bands raised by HSE06's shift. Tauc's line is fitted where α is 30,000 to 200,000 per cm, and no gap is given where it ends well below the cells' lowest transitions. The index is at 633 nm, from ε∞ in a finite field, with that spectrum's dispersion.", "check_against_measurements": {"summary": "Against measurements on dense films and bulk glasses of oxides and oxynitrides, this method's mean error, and its root-mean-square error in a change, were: density 1% low and 5% (45 cases); Young's modulus 18% low and 21% (29 cases); index 1% high and 3% (34 cases); dielectric constant κ 3% low and 37% (76 cases); Tauc gap 13% low and 23% (31 cases, and 1 with no value). Over amorphous materials of all sorts, they were 1% high and 2% for 50 bond lengths, and 1% high and 13% for 53 coordination numbers. No formation energy or thermal conductivity was compared.", "properties": {"density": {"bar": "met", "least_change_taken_as_resolved": "12%"}, "Young's modulus": {"bar": "missed, with an error in a change of 21% (23% among films), against a bar of 11% and 64% for predicting no change", "least_change_taken_as_resolved": "26%"}, "refractive index": {"bar": "missed, with an error in a change of 4.1% among films, against a bar of 3.5% and 19% for predicting no change", "least_change_taken_as_resolved": "7%"}, "dielectric constant κ": {"bar": "missed, with an error in a change of 37% (45% among films), against a bar of 15% and 90% for predicting no change", "least_change_taken_as_resolved": "57%"}, "Tauc gap": {"bar": "missed, with an error in a change of 23%, against a bar of 9% and 39% for predicting no change", "least_change_taken_as_resolved": "26%"}, "mean bond length": {"bar": "missed, with an error in a change of 2.7% among films, against a bar of 2% and 22% for predicting no change", "least_change_taken_as_resolved": "4%"}, "mean coordination number": {"bar": "missed, with an error in a change of 13% (15% among films), against a bar of 10% and 69% for predicting no change", "least_change_taken_as_resolved": "17%"}}}, "density_g_per_cm3": {"mean": 2.314, "standard_error": 0.029, "cells": 6}, "youngs_modulus_gpa": {"mean": 57.583, "standard_error": 2.176, "cells": 6}, "refractive_index": {"mean": 1.485, "standard_error": 0.008, "cells": 4}, "static_dielectric_constant": {"mean": 4.129, "standard_error": 0.102, "cells": 4}, "tauc_gap_ev": {"mean": 7.829, "standard_error": 0.084, "cells": 4}, "mean_coordination": {"mean": 3.89, "standard_error": 0.014, "cells": 6}, "mean_bond_length_angstrom": {"mean": 1.573, "standard_error": 0.003, "cells": 6}, "formation_energy_ev_per_atom": {"mean": -2.704, "standard_error": 0.003, "cells": 6}, "reuss_lower_bound_on_youngs_modulus_gpa": 49.036, "neighbours": {"B": {"O": {"number": 3.125, "median_distance_angstrom": 1.374}}, "O": {"B": {"number": 0.245, "median_distance_angstrom": 1.374}, "P": {"number": 0.471, "median_distance_angstrom": 1.555}, "Si": {"number": 1.191, "median_distance_angstrom": 1.62}}, "P": {"O": {"number": 4.0, "median_distance_angstrom": 1.555}}, "Si": {"O": {"number": 4.05, "median_distance_angstrom": 1.62}}}, "spectrum": {"note": "Near and below the gap it includes the defect states that so fast a quench leaves.", "photon_energy_ev": [6.8, 7.3, 7.8, 8.3, 8.8, 9.3, 9.8, 10.3, 10.8], "epsilon_2": [0.003, 0.018, 0.043, 0.095, 0.207, 0.447, 0.791, 1.259, 1.633]}, "notes_on_the_results": {"remarks": ["HSE06's highest filled and lowest empty levels at Γ, which may be a defect's, lie 6.53, 6.30, 5.87, 6.62 eV apart in the cells. It puts the six levels on each side of the gap 1.15 eV further apart, on average, than r²SCAN does.", "Tauc's line is fitted to the cells' mean r²SCAN spectrum of independent electrons, raised by that much, where α is 30,000 to 200,000 cm⁻¹. α first reaches 10,000 cm⁻¹ at 7.80 eV and 100,000 cm⁻¹ at 9.25 eV.", "The cells' own indices are 1.480, 1.494, 1.500, 1.466, and those cells' mean density is 2.288 g/cm³."]}, "run_times": ["melt and quench on the learned potential PET-MAD-S 1.6 (with VASP's single points, to correct its pressure), 6 runs (98 to 103 atoms): 7,627 to 9,735 s each on 4 vCPUs (AMD EPYC).", "r²SCAN+rVV10 relaxation in VASP, 6 runs (98 to 103 atoms): 342 to 2,106 s each on 16 vCPUs (AMD EPYC, Intel Xeon).", "r²SCAN response to a field in VASP, 4 runs (98 to 103 atoms): 1,059 to 1,806 s each on 16 vCPUs (AMD EPYC, Intel Xeon).", "r²SCAN+rVV10 force constants in VASP, 4 runs (98 to 103 atoms): 525 to 1,599 s each on 16 vCPUs (AMD EPYC).", "r²SCAN+rVV10 elastic constants in VASP, 6 runs (98 to 103 atoms): 877 to 1,581 s each on 16 vCPUs (AMD EPYC).", "HSE06 levels in VASP, 4 runs (98 to 103 atoms): 160 to 196 s each on 16 vCPUs (AMD EPYC).", "r²SCAN optical spectrum in VASP, 4 runs (98 to 103 atoms): 563 to 1,007 s each on 16 vCPUs (AMD EPYC).", "r²SCAN response to a field in VASP (again, by damped steps, as the Born charges had missed their sum rule), 2 runs (103 atoms): 2,001 to 2,424 s each on 16 vCPUs (AMD EPYC)."]}